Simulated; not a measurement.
{"step": "CH2CHCH* → CHCHCH* + H*", "face": "PtSi(011)", "about": "Part of a network of reactions for the thermal atomic layer deposition of PtSi on itself. The slab was cut from the crystal at rev-vdW-DF2's lattice (a = 5.657, b = 3.626, c = 5.967 Å), and is 8.2 Å thick, with its lowest 50% of atoms held and Si outermost. In rev-vdW-DF2 it had the lowest surface energy of 37 endings of 9 low-index faces that aren't polar, each in its smallest cell, at chemical potentials midway between those of the film's equilibria with its two neighbouring solids. In rev-vdW-DF2's tests of this slab with Cl, CO and an adatom, a finer k-mesh than the energies' moved an energy of adsorption by up to 0.02 eV (1.4%), and more held layers by 0.11 eV (9.7%), where the percentages are of those energies' mean size.", "method": "Plane-wave PAW DFT in our DFT code. rev-vdW-DF2 made the structures and vibrations, from starts that learned potentials proposed, and r²SCAN+rVV10, optB88-vdW and RPBE are single points on those structures. optB88-vdW is close kin to rev-vdW-DF2, so their agreement shows little, and RPBE has no dispersion, so it binds large fragments too weakly. A star marks what is adsorbed. Each fragment is alone in its cell on a clean face, where a film that grows is crowded and rough. Energies are electronic, with no zero-point energy unless they say so. The slab is Pt48Si48, with its lowest 48 atoms held, in a cell of 1.58 nm² by 25 Å, with a dipole correction. Its k-mesh is 2×2 shifted for structures and 2×2 shifted for energies, which are extrapolated from a Gaussian smearing of 0.2 eV. Each energy had a search for lower electronic states. rev-vdW-DF2's also tested for a magnet, and the other methods have spin only where it found one. Wavenumbers are with the slab held still, so by the reduced mass the stretch of a bond to one of its atoms is too low, by up to about half where that atom is much the lighter. Reactants and products are each at their lowest found, and apart, from runs that aren't among those timed here. Atoms count as bonded within 1.22 times the sum of their covalent radii plus 0.1 Å, and hollows of different stacking aren't told apart.", "search": "The learned potential PET-MAD began 18 scans and 40 guesses with the bonds half made, and refined the lowest, which it also tried at 24 other places. Another learned potential climbed from 32 copies of the lowest tops. DFT tried 3 of the lowest paths, and a lower one may exist. Moves between sites and conformers are taken to be faster than the step. One calculator jumped between all these structures, which is the likely cause of any warning on its trajectory's energy.", "known_errors": ["Against 15 barriers of small molecules on Ru, Rh, Ir and NiAl, derived from measurements (three are those of functionals that match molecular beams, one of them RPBE), the mean absolute error was 0.41 eV (46% of the mean size) in rev-vdW-DF2, 0.50 (55%) in r²SCAN+rVV10, 0.35 (39%) in optB88-vdW and 0.16 (18%) in RPBE. On average rev-vdW-DF2 put the 7 from the gas 0.56 eV (77%) too low, the 5 splittings on the surface 0.29 eV (31%) too low and the 3 recombinations 0.28 eV (22%) too high. In rev-vdW-DF2, 29 differences between them of over 0.2 eV (0.87 on average) were 58% off, and 86% had the right sign. So rev-vdW-DF2 missed our pass mark (0.2 eV and 25%, with differences under 50% off and 85% right in sign). RPBE met it. Trends between faces are barely tested. No measured case had a halogen, a precursor or a large ligand, or was on Mo or a silicide.", "A random 162 steps were searched again on PET-MAD alone, about three times as hard and from another seed. In rev-vdW-DF2 its top was over 0.1 eV lower (about 14% of a typical barrier) in 24, and that much higher in 11. Only 10 of the lower ones were converged saddles that lead to the products, and those were at most 0.5 eV lower.", "As a test of the program alone, VASP made r²SCAN+rVV10 single points on the same structures for 1099 steps of smaller fragments without spin. Its barriers differed from our DFT code's by a mean 0.004 eV (0.6% of their mean size), and by at most 0.03."], "outcome": "The top is a saddle that was converged on DFT's forces, with a negative curvature along its mode. DFT relaxations from its two sides gave the structures before and after it. Those could stop at 0.05 eV/Å, so either may be a shelf and no true minimum.", "top_above_the_reactants_eV": {"rev-vdW-DF2": 1.55, "r²SCAN+rVV10": 1.66, "optB88-vdW": 1.58, "RPBE": 1.65, "range": "0.11 eV, 7% of their mean size (0.11 eV without RPBE)"}, "reaction_energy_eV": {"rev-vdW-DF2": 0.27, "r²SCAN+rVV10": 0.21, "optB88-vdW": 0.32, "RPBE": 0.39, "range": "0.18 eV, 61% of their mean size (0.11 eV without RPBE)", "signs": "agree"}, "rates": {"about": "By transition-state theory, at kT/h over the highest in free energy of the top and the two sides, with no tunnelling, diffusion or count of equivalent paths. Where two fragments meet, a constant is per site, and is to be multiplied by both coverages. The adsorbate's atoms vibrate harmonically on a rigid slab, with imaginary modes and those under 50 cm⁻¹ raised to that, which understates the entropy of what is loosely bound.", "°C": [200, 300, 400], "forward": {"rev-vdW-DF2_zero_point_change_to_the_top_eV": -0.17, "rev-vdW-DF2_prefactor_over_the_top_at_300_°C_per_s": "3.9e+12", "log10_rate_constant_per_s": {"rev-vdW-DF2": [-2.2, 0.5, 2.3], "r²SCAN+rVV10": [-3.4, -0.5, 1.5], "optB88-vdW": [-2.5, 0.2, 2.1], "RPBE": [-3.2, -0.4, 1.6], "range": [1.2, 1.0, 0.8], "range_without_RPBE": [1.2, 1.0, 0.8]}}, "backward": {"rev-vdW-DF2_zero_point_change_to_the_top_eV": -0.07, "rev-vdW-DF2_prefactor_over_the_top_at_300_°C_per_s": "1.2e+13", "log10_rate_constant_per_s": {"rev-vdW-DF2": [0.2, 2.5, 4.1], "r²SCAN+rVV10": [-1.7, 0.9, 2.7], "optB88-vdW": [0.3, 2.6, 4.2], "RPBE": [0.4, 2.6, 4.2], "range": [2.1, 1.7, 1.5], "range_without_RPBE": [2.0, 1.7, 1.5]}}}, "in_rev-vdW-DF2": {"apart": {"CH2CHCH*": "C to 1 Si (×2)", "CHCHCH*": "C to 1 Pt and 1 Si; C to 1 Si", "H*": "H to 1 Si"}, "along_the_path": {"before": {"eV_against_the_top_on_the_structures_mesh": -1.54, "parting_C5–H6_Å": 1.11, "bonded": "C to 1 Si (×2)"}, "top": {"eV_against_the_top_on_the_structures_mesh": 0.0, "parting_C5–H6_Å": 1.92, "bonded": "C to 1 Si (×2); H to 1 Pt"}, "after": {"eV_against_the_top_on_the_structures_mesh": -0.08, "parting_C5–H6_Å": 2.7, "bonded": "C to 1 Si (×2); H to 1 Pt"}}, "at_the_top": {"bonds_to_the_slab_Å": {"C1–Si(s)": [1.83], "C5–Si(s)": [1.84], "H6–Pt(s)": [1.67]}, "own_bonds_Å": {"C1–H2": 1.09, "C1–C3": 1.39, "C3–H4": 1.1, "C3–C5": 1.42, "C5–H7": 1.1}, "bader_charge_e": -1.48, "bader_charges_e": {"C1": -0.81, "H2": 0.04, "C3": 0.01, "H4": 0.03, "C5": -0.82, "H6": 0.04, "H7": 0.04}, "work_function_eV": {"clean": 5.07, "with_it": 4.84}, "d_band_centre_of_the_bonded_atoms_when_clean_eV": -3.28, "largest_move_of_a_slab_atom_Å": 0.13, "wavenumbers_cm-1": "370i 105 189 266 416 458 568 620 671 712 731 907 1016 1145 1231 1303 1386 1502 2992 3041 3052", "structure_Å": "C1 0.00 0.00 1.74; H2 0.76 0.38 2.43; C3 -1.07 -0.68 2.32; H4 -1.09 -0.67 3.42; C5 -2.18 -1.35 1.74; H6 -2.59 0.05 0.49; H7 -2.99 -1.63 2.43; Si(s) 0.11 0.47 -0.02; Si(s) -2.24 -2.05 0.03; Pt(s) -2.13 0.27 -1.10"}}, "run_times": ["a search for a fragment's poses with the learned potential PET-MAD (103 atoms): 690 s on 16 vCPUs (AMD EPYC).", "a search for a step's saddles with the learned potential PET-MAD (103 atoms): 591 s on 16 vCPUs (AMD EPYC).", "rev-vdW-DF2 search for a saddle and its ends in our DFT code, with the learned potential PET-MAD choosing the steps, 2 runs (103 atoms): 647 to 1,168 s each on 16 vCPUs (AMD EPYC, Intel Xeon).", "rev-vdW-DF2 relaxation of a slab in our DFT code (96 atoms): 43 s on 16 vCPUs (AMD EPYC).", "rev-vdW-DF2 single point on a slab in our DFT code, with a search for lower electronic states, 3 runs (96 to 103 atoms): 25 to 787 s each on 16 vCPUs (AMD EPYC, Intel Xeon).", "r²SCAN+rVV10 single point on a slab in our DFT code, with a search for lower electronic states, 2 runs (96 to 103 atoms): 137 to 264 s each on 16 vCPUs (AMD EPYC, Intel Xeon).", "optB88-vdW single point on a slab in our DFT code, with a search for lower electronic states, 2 runs (96 to 103 atoms): 42 to 67 s each on 16 vCPUs (AMD EPYC, Intel Xeon).", "RPBE single point on a slab in our DFT code, with a search for lower electronic states, 2 runs (96 to 103 atoms): 25 to 29 s each on 16 vCPUs (AMD EPYC).", "searches for saddles and their ends with a learned potential, and not DFT (103 atoms): 25 s on one shared H100.", "rev-vdW-DF2 force constants of an adsorbate by finite differences in our DFT code, 2 runs (103 atoms): 540 to 541 s each on 16 vCPUs (AMD EPYC, Intel Xeon)."]}